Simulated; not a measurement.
{"formula": "Fe2TiGa", "space_group": "Fm-3m", "property": "surface energy and work function", "of": {"face": "(1 1 1)", "terminations": ["Ti, with Fe at 0.86 Å beneath it as cut", "Fe, with Ga at 0.86 Å beneath it as cut"]}, "method": {"name": "r²SCAN on a slab", "program": "dft", "known_error": "In our r²SCAN tests on four faces of Fe and Ni, work functions were 0.25 to 1.0 eV too low, and Fe's mean surface energy matched measurement; other magnets' are untested."}, "notes": ["The slab was started in the crystal's magnetic order, and no other was tried at the face.", "The surface stress is rough: in our test on one face of a metal, it went from 0.8 to 1.9 N/m with the mesh and the thickness.", "The moments are sizes, for each element's outermost atoms, however deep those lie. Each is within a sphere whose radius is about 0.4 of its atom's shortest bond, so a change in that bond at the face changes the value by that alone.", "The cut breaks 26.0 Fe–Ti (2.58 Å), 19.5 Fe–Fe (2.98 Å), 19.5 Ti–Ga (2.98 Å) and 13.0 Fe–Ga (2.58 Å) bonds per nm², for the two new faces together.", "The slab's two sides differ, so its energy and stress are their means, and any pair of numbers is in the order of the terminations.", "The slab is bare and stoichiometric. A learned potential (PET-OMat) chose its cut and starting positions, from which r²SCAN relaxed it, with its middle held. A reconstruction may have been missed, and no other thickness was tried.", "The remaining notes are on the crystal's structure and ground state.", "r²SCAN puts the magnetic metals Cr, Fe and Co too low in energy beside many of their compounds, so one that has been made can seem unstable, most of all where that element is among its competing phases.", "r²SCAN can give a metal moments that are too large, or that the real one lacks, and can choose the wrong order."], "caution": "The crystal's structure or ground state is in some doubt; see the notes after the results.", "values": {"mean_surface_energy_J_per_m2": 1.91, "work_function_eV": [3.46, 3.8], "mean_tensile_surface_stress_averaged_over_directions_N_per_m": 1.3, "outer_atoms_move_out_from_slab_middle_A": [{"Ti": -0.12}, {"Fe": -0.27}], "moment_within_spheres_of_topmost_atoms_μB": [{"Ti": 1.2, "Fe": 2.26}, {"Ti": 0.83, "Fe": 2.7}], "their_moment_within_spheres_in_the_crystal_μB": [{"Ti": 0.93, "Fe": 2.56}, {"Ti": 0.93, "Fe": 2.56}]}, "structure": {"cell": {"a": 5.962}, "sites": [["Fe", "8c", 0.25, 0.25, 0.25], ["Ti", "4a", 0, 0, 0], ["Ga", "4b", 0.5, 0.5, 0.5]], "relaxed_in": "r²SCAN", "starting_structure": "a measured one from the Crystallography Open Database", "slab": {"atoms": 12, "thickness_A": 10.3, "surface_cell": {"a": 4.22, "b": 4.22, "gamma": 120.0}}}, "ground_state": {"method": "r²SCAN", "program": "dft", "energy_above_hull_meV_per_atom": 103, "magnetic_order": "ferrimagnetic"}, "notes_on_the_results": {"notes": ["The remaining notes are on the crystal's structure and ground state.", "Its volume ends 6% larger than in the measured structure from which it began, which is beyond the usual error."]}, "run_times": {"this_property": ["The learned potential PET-OMat, first guess at the structure, which DFT may not use (4 atoms): 11 s on 4 vCPUs (AMD EPYC).", "The learned potential PET-OMat, screening and relaxations of candidate slabs, 4 runs (at most 96 atoms): from 16 s (1 face) to 56 s (7 faces) on 16 vCPUs, summing to 2.0 min.", "r²SCAN relaxation in a fixed cell, 3 runs (spin-polarised, cell with vacuum): from 22 s (12 atoms, 81 k-points, 5 steps) to 43 s (20 atoms, 63 k-points, 4 steps) on 16 vCPUs (AMD EPYC), summing to 93 s.", "r²SCAN single point, 3 runs (spin-polarised, cell with vacuum): from 26 s (16 atoms, 169 k-points) to 55 s (20 atoms, 130 k-points) on 16 vCPUs (AMD EPYC), summing to 1.9 min.", "r²SCAN single point, 3 runs (4 atoms, spin-polarised): from 42 s (3,718 k-points) to 2.3 min (4,030 k-points) on 4 vCPUs (Intel Xeon 6975P-C), summing to 3.9 min.", "Together these used 1.7 vCPU-hours.", "These runs were for 3 cuts of its faces together."]}}